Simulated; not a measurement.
{"formula": "C16H34N6O4S2", "space_group": "P-1", "property": "refractive index and optical absorption", "method": {"name": "r²SCAN+rVV10 by independent particles, moved to HSE06's gap, without excitons, local fields, phonons or spin–orbit coupling", "program": "dft", "known_error": "In our tests on three crystals of molecules or rare-gas atoms the refractive index was 6 to 9% too high, partly because their relaxed cells are denser than the measured ones."}, "notes": ["Local fields, which are strong in a molecule or a molecular ion, would lower the index most along its bonds, and can halve the birefringence, though they hardly changed a carbonate's.", "The onsets rest on HSE06's gap, which is too narrow in such crystals, and leave out excitons, which lower a real edge and so take back much of that error, or reverse it. In our two tests, that gap lay 0.3 and 0.4 eV above the measured edge of absorption.", "Coordinates of k are in the reciprocal axes of the conventional cell.", "The remaining notes are on the crystal's structure and ground state.", "In a crystal of molecules, the gap in r²SCAN+rVV10 was typically 35 to 45% narrower than by G₀W₀ in our tests."], "values": {"refractive_index_at_long_wavelengths": 1.71, "electronic_permittivity": 2.92, "refractive_index_at_589_nm": 1.75, "refractive_index_at_589_nm_by_polarisation": {"at 27° from a": 1.59, "at 58° from c": 1.72, "at 24° from b": 1.91}, "birefringence_at_long_wavelengths": 0.276, "birefringence_at_589_nm": 0.326, "abbe_number": 25, "onset_of_direct_absorption_at_1_per_μm_eV": 4.44, "onset_above_band_gap_eV": 0.28, "onset_of_direct_absorption_at_10_per_μm_eV": 4.5, "direct_absorption_at_589_nm_per_μm": 0, "efficiency_of_an_ideal_solar_cell_0.5_μm_thick_by_direct_absorption_percent": 0.0}, "structure": {"cell": {"a": 7.476, "b": 8.329, "c": 9.864, "alpha": 117.21, "beta": 97.56, "gamma": 99.93}, "sites": [["C", "2i", 0.0599, 0.1992, 0.4642], ["C", "2i", 0.0784, 0.6993, 0.9153], ["C", "2i", 0.2159, 0.8497, 0.0624], ["C", "2i", 0.2524, 0.7795, 0.5813], ["C", "2i", 0.2525, 0.2963, 0.4698], ["C", "2i", 0.255, 0.5827, 0.4693], ["C", "2i", 0.262, 0.8093, 0.1932], ["C", "2i", 0.3322, 0.2151, 0.9782], ["H", "2i", 0.03, 0.2468, 0.1224], ["H", "2i", 0.0409, 0.2586, 0.5843], ["H", "2i", 0.0474, 0.0493, 0.4181], ["H", "2i", 0.0113, 0.5858, 0.9328], ["H", "2i", 0.1189, 0.5078, 0.3852], ["H", "2i", 0.148, 0.642, 0.8191], ["H", "2i", 0.1336, 0.7788, 0.2293], ["H", "2i", 0.1665, 0.9484, 0.8544], ["H", "2i", 0.2695, 0.8689, 0.5274], ["H", "2i", 0.2739, 0.2534, 0.3515], ["H", "2i", 0.3143, 0.6841, 0.1521], ["H", "2i", 0.3523, 0.2527, 0.5289], ["H", "2i", 0.363, 0.5816, 0.4037], ["H", "2i", 0.3677, 0.8414, 0.6858], ["H", "2i", 0.3674, 0.9256, 0.2926], ["H", "2i", 0.4737, 0.5371, 0.8772], ["H", "2i", 0.494, 0.307, 0.1962], ["O", "2i", 0.0823, 0.7788, 0.6325], ["O", "2i", 0.2921, 0.4945, 0.5603], ["N", "2i", 0.2523, 0.0468, 0.9618], ["N", "2i", 0.2976, 0.0114, 0.0832], ["N", "2i", 0.4542, 0.3406, 0.1127], ["S", "2i", 0.2691, 0.2602, 0.8302]], "relaxed_in": "r²SCAN+rVV10", "starting_structure": "a measured one from the Crystallography Open Database"}, "ground_state": {"method": "r²SCAN+rVV10", "program": "dft", "energy_above_hull_meV_per_atom": 197, "magnetic_order": "none"}, "notes_on_the_results": {"notes": ["Every transition is moved up by 0.83 eV, which makes the least direct gap 4.16 eV, as in HSE06. That is also its band gap.", "The transition across r²SCAN+rVV10's least direct gap, at the zone-boundary point k = (0, 0.5, −0.5), is forbidden or nearly so: its Kane energy 2|p|²/m is under 0.01 eV. The first transition at that point whose mean Kane energy is 1 eV or more lies 0.30 eV higher.", "Some polarisation reaches 1 per μm at 4.41 eV, and at 5.48 eV all of them do, a spread of 1.06 eV. The first polarisation lies at 29° from b and the last at 25° from a, 83° apart.", "Up to 11 eV, the mean ε₂, smoothed by 0.1 eV, has peaks of 5.0 at 4.7 eV, 1.1 at 5.4 eV, 1.1 at 6.9 eV and 2.2 at 9.3 eV.", "The remaining notes are on the crystal's structure and ground state.", "Its volume ends 7% smaller than in the measured structure from which it began. The calculation leaves out thermal and zero-point expansion."]}, "run_times": {"this_property": ["HSE06 single point with band energies (62 atoms, 12 k-points, bands at 6 k-points): 26 s on 16 vCPUs (AMD EPYC).", "r²SCAN+rVV10 single point with independent-particle optics (62 atoms, 36 k-points, 218 bands, k·p interpolation between the k-points): 64 s on 16 vCPUs (Intel Xeon).", "r²SCAN+rVV10 single point with independent-particle optics (62 atoms, 36 k-points, 1 k-point for the optics, 83 empty bands): 26 s on 16 vCPUs (AMD EPYC).", "Together these used 31 vCPU-minutes."]}}